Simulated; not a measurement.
{"formula": "Au2AsP2", "space_group": "C2/m", "property": "Seebeck coefficient against doping and temperature", "of": {"carriers": "holes"}, "method": {"name": "Boltzmann equation at a constant relaxation time, on HSE06's bands with spin–orbit coupling, as our own script fitted them to its levels and r²SCAN's", "program": "The DFT code and BoltzTraP2 26.3.1", "known_error": "In our tests on five undoped semimetals at 300 K, it had the wrong sign in two, and missed the measured coefficients by 8 to 79 μV/K, while it gave another, Fe₂VAl, a false gap of about 1 eV. In later tests with the DFT code on ScAs and WSi₂, whose bands overlap by over 1 eV, it had the right signs, and missed their small coefficients by up to 7 μV/K. Our only test on a doped crystal whose bands overlap by over 0.1 eV in r²SCAN was Cu₃SbSe₄, which is really a semiconductor, and there it missed measured coefficients by up to 370 μV/K."}, "notes": ["BoltzTraP2 interpolated the bands from 518 k-points that symmetry leaves distinct, and misses further points near the edges by about 1 meV.", "Each mass is that of one parabolic band with as many holes and the same conductivity or Seebeck coefficient. Those are of the holes alone, and count the undoped crystal's own among them.", "The values without an axis are for grains of all orientations side by side. In so low a symmetry the axes are the conductivity's principal ones, which are found anew at each doping and temperature.", "While one sign of carrier conducts, the coefficient depends on how the relaxation time changes with energy, and not on its length. The second set of values has scattering in proportion to the density of states, which in doped crystals missed measurements by more, nearly always falling short, and sometimes had the wrong sign. Among undoped semimetals it had the measured sign in CoSi, NbP, NbAs, TaAs and ScAs, but on r²SCAN's bands not in Fe₂VAl.", "Doping only moves the Fermi level in the static crystal's bands, which is crude at 10²¹ per cm³. Phonon drag and polarons are left out, and whether the crystal can be so doped or so heated isn't calculated."], "caution": "Some of these results are doubtful; see the notes after them.", "structure": {"cell": {"a": 5.94, "b": 14.712, "c": 4.866, "beta": 109.23}, "sites": [["Au", "4e", 0.25, 0.25, 0], ["Au", "4h", 0, 0.1194, 0.5], ["As", "4i", 0.2952, 0, 0.0209], ["P", "8j", 0.175, 0.3729, 0.6723]], "relaxed_in": "r²SCAN", "starting_structure": "a calculated one, made by putting other elements into a structure from the Materials Project or the Crystallography Open Database and relaxing it with the learned potential PET-OMat"}, "values": {"net_doping_per_cm3": [1e+18, 1e+19, 1e+20, 1e+21], "seebeck_coefficient_microvolt_per_K": {"300 K": [-35, 66, 76, 26], "600 K": [-25, 23, 136, 49], "900 K": [-17, 8, 143, 70]}, "seebeck_coefficient_with_scattering_by_density_of_states_microvolt_per_K": {"300 K": [-79, -25, 1, 4], "600 K": [-79, -70, 10, 13], "900 K": [-76, -76, -31, 16]}, "seebeck_coefficient_by_axis_microvolt_per_K": {"best conducting": {"300 K": [-61, 84, 74, 24], "600 K": [-49, 18, 137, 43], "900 K": [-38, -6, 156, 61]}, "second": {"300 K": [43, -74, 58, 33], "600 K": [59, 22, 111, 67], "900 K": [70, 62, 93, 97]}, "third": {"300 K": [60, 135, 126, 28], "600 K": [9, 65, 154, 56], "900 K": [-38, -8, 122, 85]}}, "conductivity_over_relaxation_time_1e18_per_ohm_m_s": {"300 K": [1.8, 1.9, 10, 66], "600 K": [4.0, 3.9, 9.9, 64], "900 K": [6.9, 6.7, 10, 60]}, "conductivity_over_relaxation_time_by_axis_1e18_per_ohm_m_s": {"best conducting": {"300 K": [4.0, 4.3, 25, 150], "600 K": [8.8, 8.4, 23, 140], "900 K": [15, 14, 23, 130]}, "second": {"300 K": [0.92, 0.85, 4.0, 36], "600 K": [2.2, 2.3, 3.3, 36], "900 K": [3.9, 4.0, 4.8, 35]}, "third": {"300 K": [0.39, 0.6, 2.2, 14], "600 K": [1.1, 1.1, 3.1, 14], "900 K": [2.0, 2.0, 3.1, 14]}}, "undoped_seebeck_coefficient_microvolt_per_K": {"300 K": -46, "600 K": -30, "900 K": -20}, "undoped_seebeck_coefficient_with_scattering_by_density_of_states_microvolt_per_K": {"300 K": -81, "600 K": -79, "900 K": -76}, "undoped_seebeck_coefficient_by_axis_microvolt_per_K": {"best conducting": {"300 K": -74, "600 K": -55, "900 K": -41}, "second": {"300 K": 51, "600 K": 61, "900 K": 71}, "third": {"300 K": 42, "600 K": 2, "900 K": -41}}, "undoped_conductivity_over_relaxation_time_1e18_per_ohm_m_s": {"300 K": 1.8, "600 K": 4.1, "900 K": 6.9}, "undoped_conductivity_over_relaxation_time_by_axis_1e18_per_ohm_m_s": {"best conducting": {"300 K": 4.2, "600 K": 8.9, "900 K": 15}, "second": {"300 K": 0.91, "600 K": 2.2, "900 K": 3.9}, "third": {"300 K": 0.38, "600 K": 1.1, "900 K": 2.0}}, "undoped_carriers_of_each_sign_per_cm3": {"300 K": 4.5e+18, "600 K": 1.2e+19, "900 K": 2.4e+19}, "fermi_level_below_the_valence_band_top_eV": {"300 K": [0.0, 0.03, 0.17, 0.45], "600 K": [-0.02, 0.01, 0.14, 0.44], "900 K": [-0.04, -0.02, 0.1, 0.42]}, "conductivity_mass_in_electron_masses": {"300 K": [0.23, 0.23, 0.27, 0.43], "600 K": [0.26, 0.26, 0.29, 0.44], "900 K": [0.3, 0.3, 0.33, 0.47]}, "seebeck_mass_in_electron_masses": {"300 K": [0.4, 0.4, 0.56, 0.85], "600 K": [0.5, 0.51, 0.65, 0.82], "900 K": [0.63, 0.63, 0.71, 0.81]}, "highest_power_factor_over_relaxation_time_1e10_W_per_m_K2_s": {"300 K": 9.4, "600 K": 25, "900 K": 41}, "doping_at_that_power_factor_per_cm3": {"300 K": 2e+20, "600 K": 3e+20, "900 K": 4e+20}, "seebeck_coefficient_at_that_power_factor_microvolt_per_K": {"300 K": 66, "600 K": 104, "900 K": 119}, "with_a_coefficient_of_at_least_100_microvolt_per_K": {"highest_power_factor_over_relaxation_time_1e10_W_per_m_K2_s": {"300 K": 3.7}, "doping_at_that_power_factor_per_cm3": {"300 K": 3e+19}, "seebeck_coefficient_at_that_power_factor_microvolt_per_K": {"300 K": 100}}, "overlap_of_these_bands_eV": 0.01}, "ground_state": {"method": "r²SCAN", "program": "dft", "energy_above_hull_meV_per_atom": 0, "magnetic_order": "none"}, "notes_on_the_results": {"notes": ["The bands are r²SCAN's, corrected by a fit to HSE06's own levels at 41 k-points. Near the edges the fit misses a point that is left out of it by about 6 meV, on average.", "The bands have an overlap of 0.01 eV, against an overlap of 0.18 eV in r²SCAN with spin–orbit coupling. A narrow gap or an overlap can change much with the method, and these results with it. HSE06 was made self-consistent on a thin k-mesh, which can widen a narrow gap by about 0.05 eV.", "Within 0.3 eV of their top, the valence bands have maxima at Γ (one valley) and at a point near k = (0.08, 1, 0.2) (2 valleys, 0.20 eV lower). Here k is in the reciprocal axes of the conventional cell. Valleys with a barrier of under 15 meV between them count as one.", "If the real crystal has a gap, even HSE06 may leave it too narrow or closed, since the structure was relaxed without one, which can move the bonds that set it.", "The undoped crystal's own electrons and holes change the coefficient by 10 μV/K or more up to 10¹⁹ per cm³ at 300 K, up to 10²⁰ at 600 K and up to 10²⁰ at 900 K, and the second set's often at heavier doping and lower temperature too. Those values, of which some even have their sign reversed, hang on the overlap, and on giving electrons and holes the same relaxation time.", "The undoped values hang on the overlap, and the coefficient above all on the assumption that electrons and holes have the same relaxation time.", "The highest power factor is sought among the dopings of 10¹⁷ to 10²¹ per cm³ that give the coefficient the carriers' own sign, and leave the Fermi level within 0.5 eV of the overlap. At 300 K its coefficient is under 100 μV/K in size, so the carriers' own conduction of heat would leave a poor thermoelectric.", "The remaining notes are on the crystal's structure and ground state.", "The ground state's bands, in r²SCAN, touch or overlap only slightly, and that functional can close a real gap."]}, "run_times": {"this_property": ["r²SCAN+SOC single point with band energies, 11 runs (10 atoms, 108 k-points): from 10 s (bands at 11 k-points) to 81 s (bands at 98 k-points) on 16 vCPUs, summing to 4.8 min.", "Gaussian-process model of a hybrid's correction to the bands, 3 runs: 2 s each on 4 vCPUs (AMD EPYC), summing to 6 s.", "HSE06+SOC single point with band energies, 2 runs (10 atoms, 24 k-points, light settings): 60 s (bands at 18 k-points) and 2.8 min (bands at 12 k-points) on 16 vCPUs.", "BoltzTraP2, band interpolation and Boltzmann transport (10 atoms, 4 bands, 518 irreducible k-points): 40 s on 4 vCPUs (AMD EPYC).", "BoltzTraP2, band interpolation and search for valleys (10 atoms, 4 bands, 518 irreducible k-points): 34 s on 4 vCPUs (AMD EPYC).", "Together these used 2.4 vCPU-hours."]}}